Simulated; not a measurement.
{"formula": "CsAgO", "space_group": "I4/mmm", "property": "point defect", "of": {"defect": "Cs on Ag's site"}, "method": {"name": "r²SCAN+rVV10 supercell at one k-point, searched from several starting structures in PBEsol, corrected for its size, and set against HSE06's band edges", "program": "VASP 6.6.1, with our DFT code for the band edges and the permittivity, and pydefect 0.10.1 for the correction"}, "notes": ["Charges from +2 to −2 were calculated, in a supercell of 48 atoms whose images lie 11.8 Å apart. There, at one mean-value k-point, away from Γ, VASP relaxed 14 defect structures with PBEsol, and then, with r²SCAN+rVV10, the best at each charge that the defect held. A relaxation stops, often at its first step in the second functional, once it is predicted to gain under 4 meV more in the first or 8 meV in the second, and that gain is counted. One that runs out of steps may have up to 50 meV left. The size correction (after Kumagai and Oba) uses a static permittivity of 6.4 to 7.0 by axis.", "An electron that might trap itself beside it wasn't sought. Only the nearest neighbours are listed, so longer bonds may be left out.", "The remaining notes are on the crystal's structure and ground state.", "A measured crystal that otherwise matches it is reported with a distortion to a lower symmetry, which the calculated one lacks.", "r²SCAN+rVV10 puts Cu's and Ag's filled d levels too high, so such a compound's gap is typically 0.8 to 1.5 eV too narrow, and can close."], "caution": "Some of these results are doubtful; see the notes after them.", "values": {"stable_charges": null, "transition_levels": null, "formation_energy_with_fermi_level_at_valence_band_top_eV": null, "formation_energy_with_fermi_level_in_mid_gap_eV": null}, "structure": {"cell": {"a": 10.131, "c": 6.129}, "sites": [["Cs", "8i", 0.3036, 0, 0], ["Ag", "8h", 0.3572, 0.3572, 0], ["O", "8j", 0.2144, 0.5, 0]], "relaxed_in": "r²SCAN+rVV10", "starting_structure": "a measured one from the Crystallography Open Database"}, "ground_state": {"method": "r²SCAN+rVV10", "program": "our DFT code", "energy_above_hull_meV_per_atom": 0, "magnetic_order": "none"}, "notes_on_the_results": {"notes": ["The band edges are HSE06's, by our DFT code, 2.7 eV apart. Aligned by the mean electrostatic potential, HSE06's valence-band top lies 0.71 eV below r²SCAN+rVV10's, and its conduction-band bottom 0.26 eV above r²SCAN+rVV10's, whose gap is 1.77 eV with the supercell's settings. Unless it is said below, a deep level stays put while those edges move, so its depth changes by that edge's shift.", "The defect's levels aren't settled, since at a charge of +2 the whole cell rearranged. Started from the same rearrangement, the perfect supercell gains nothing that matters in PBEsol, so the rearrangement is the defect's own, and reaches too far for this cell.", "The study goes on without counting those runs of the defect, so none of the numbers below is settled. As the Fermi level rises through the gap, the defect's charge goes from +1 to 0. (+1/0) lies 0.75 eV above the valence-band top and 1.99 eV below the conduction-band bottom: its hole traps itself on and around one O (one with 1 Ag and 5 Cs neighbours). That comes from the closed shell's own orbital, counted from the band edge, which avoids the self-interaction that spreads such a carrier. This level moves with that edge, so HSE06's shift is no part of its depth. This study doesn't try the perfect crystal, which may trap a hole as deeply by itself.", "At a charge of 0, it has 2 O at 2.64 Å, where Ag had 2 O at 2.05 Å, and lies 0.6 Å off the site. At a charge of +1 the defect has the trapped hole. 35% of its orbital is on one O, with 35% on another O, 8% on one Cs and 13% in all on two Ag, up to 5.2 Å away. The first O's bond to Ag, of 1.99 Å, lengthens by 0.01 Å, and its 5 bonds to Cs, of 2.64 to 3.23 Å, change by between −0.09 and +0.19 Å.", "Formation energy, not settled: 0.97 eV with the Fermi level in mid-gap (0.22 eV at the valence-band top and 0.97 eV at the conduction-band bottom), under the conditions of growth that favour the defect most, with chemical potentials, counted from the elements at 0 K, of −1.27 eV for Cs and 0.00 eV for Ag, in equilibrium with solid Cs₃AgO₂ (structure by analogy). Under the conditions that favour it least, it costs 0.28 eV more.", "At a charge of +1 the defect can capture an electron from the conduction-band bottom, which frees 1.99 eV. Its luminescence isn't settled, since its levels aren't, so these numbers are only for information. The atoms then move, by 5.5 amu^½ Å in mass-weighted distance, and give 0.44 eV to phonons, so the emission peaks at 1.56 eV. Of that relaxation, 0.21 eV is the correction for the cell's size, mostly for the ions' polarisation beyond it. The motion and its forces are only those within the cell. By the forces that set off that motion, the phonons' mean energy is 33 meV, and so the Huang–Rhys factor is 13. That makes the band 0.28 eV wide at half its height in the cold, and 0.38 eV at 300 K. The two states' parabolas cross 1.4 eV up, which is the classical barrier to capture without light. Any error in HSE06's gap passes into these energies.", "At a charge of +2 at least one starting structure didn't settle, or rearranged the whole cell, and is left out.", "These further numbers aren't settled. Another state at a charge of +2 isn't counted, since the whole cell rearranged. If it is counted, then by r²SCAN+rVV10's own states, at +2, +1 and 0, without the trapped one, the uncounted state at a charge of +2 misses being stable by 0.41 eV.", "The remaining notes are on the crystal's structure and ground state.", "The crystal's relaxation began in space group I4/m with 12 atoms in the primitive cell, and ended within 0.03 Å of the higher symmetry of space group I4/mmm.", "Learned potentials relaxed some other structures of this formula and put them higher, and DFT didn't calculate them, so one may still be lower."], "on_the_method": {"known_error": "This sort of defect wasn't checked systematically, but donors' levels deeper than 0.1 eV were 0.4 eV from measured ones on average, and anion vacancies' 0.6 eV; formation energies were 0.5 eV off for Schottky and Frenkel pairs, nearly all in halides, and a like calculation of neutral oxygen vacancies was 0.8 eV off."}}, "run_times": {"this_property": ["Our DFT code, r²SCAN single point, 2 runs (12 atoms): 8 s (32 k-points) and 17 s (160 k-points) on 4 vCPUs (AMD EPYC).", "Our DFT code, r²SCAN single point with band energies, 2 runs (12 atoms, 32 k-points): 7 s (bands at 3 k-points) and 16 s (bands at 34 k-points) on 4 vCPUs (AMD EPYC).", "Our DFT code, HSE06 single point (12 atoms, 45 k-points): 41 s on 16 vCPUs (AMD EPYC).", "Our DFT code, r²SCAN single point with band energies (12 atoms, 81 k-points, bands at 4 k-points): 13 s on 4 vCPUs (AMD EPYC).", "Our DFT code, r²SCAN DFPT Γ-point phonons, permittivity and Born charges with their ground state (12 atoms, 45 k-points, further k-points of its own for the field's response): 34 s on 16 vCPUs (AMD EPYC).", "pydefect, finite-size charge corrections, 19 runs: 2 to 3 s each on 4 vCPUs (Intel Xeon), summing to 41 s.", "Its runs, timed or not, include those on the perfect crystal, and any on an element, but not those behind its hull of competing phases."]}}